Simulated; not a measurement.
{"formula": "Ba3P4", "space_group": "Fdd2", "property": "piezoelectric response", "method": {"name": "r²SCAN+rVV10, from the Berry phases and stresses of strained cells, the Born charges and the vibrations at Γ, at 0 K, with the response to a field in r²SCAN", "program": "dft", "known_error": "In our tests of r²SCAN on three crystals like wurtzite, d₃₃ was 2 to 20% from the measured one, and a soft crystal's coefficients, or those whose electrons' and atoms' parts largely cancel, can be much further off."}, "notes": ["The coefficients are the independent ones of one domain, in Voigt's notation, with x along a and y in the plane of a and b. e is for a held strain, and d for a free crystal."], "caution": "The crystal's structure or ground state is in some doubt; see the notes after the results.", "structure": {"cell": {"a": 14.838, "b": 18.179, "c": 6.19}, "sites": [["Ba", "8a", 0, 0, 0], ["Ba", "16b", 0.0055, 0.1692, 0.4922], ["P", "16b", 0.0778, 0.4968, 0.0068], ["P", "16b", 0.097, 0.1729, 0.98]], "relaxed_in": "r²SCAN+rVV10", "starting_structure": "a measured one from the Crystallography Open Database"}, "values": {"largest_longitudinal_e_C_per_m2": 0.17, "largest_longitudinal_d_pC_per_N": 1.8, "largest_shear_d_pC_per_N": 2.5, "size_of_hydrostatic_d_pC_per_N": 3.0, "largest_longitudinal_g_mV_m_per_N": 15.3, "largest_thickness_coupling_k2_percent": 0.3, "largest_shear_thickness_coupling_k2_percent": 0.0, "largest_clamped_film_e31f_C_per_m2": 0.1, "largest_harvesting_figure_GPa": 0.1, "e_C_per_m2": {"e15": -0.03, "e24": 0.0, "e31": 0.15, "e32": 0.07, "e33": 0.17}, "d_pC_per_N": {"d15": -1.7, "d24": 0.0, "d31": 1.9, "d32": -0.6, "d33": 1.8}, "elastic_constants_GPa": {"C11": 65.7, "C12": 27.3, "C13": 22.2, "C22": 55.7, "C23": 29.9, "C33": 80.7, "C44": 22.6, "C55": 19.5, "C66": 26.4}}, "ground_state": {"method": "r²SCAN+rVV10", "program": "dft", "energy_above_hull_meV_per_atom": 0, "magnetic_order": "none"}, "notes_on_the_results": {"notes": ["The longitudinal e is largest in size along c, at +0.17 C/m². Of that, −0.07 comes from the electrons with the atoms held, and +0.24 from the atoms' shifts, to which the vibration at 97 cm⁻¹ (91% Ba, by kinetic energy) gives +0.18.", "A plate's most nearly longitudinal thickness vibration has a coupling k² of up to 0.3%, with the plate's normal along c. Along it, the static permittivity with the cell held is 13.1, and the stiffness against stretching is 81 GPa. A shear thickness vibration's k² is under 0.1% in any cut.", "In a film that its substrate holds in the plane, the transverse coefficient e₃₁,f, which is the charge on its faces for a stretch in the plane, is up to 0.10 C/m² in size, with the film's normal along c. With that normal, e₃₁,f is +0.10 C/m² for a stretch along (x, y, z) = (1.00, 0.00, 0.00), against +0.01 for one across that. Of the +0.10, +0.03 comes from the electrons with the atoms held, and +0.07 from the atoms' shifts, to which the vibration at 176 cm⁻¹ (84% P and 16% Ba, by kinetic energy) gives +0.17. The harvesting figure e₃₁,f²/ε is up to 0.1 GPa, with the normal along c, where the film's relative permittivity is 13.2.", "In size, the largest longitudinal d is 1.8 pC/N, along c. The largest voltage coefficient g of a plate with electrodes on its faces, which is d over the free crystal's permittivity, both along its normal, is 15.3 mV m/N, along c. The largest shear coefficient of any cut is 2.5 pC/N in size, with the field along (x, y, z) = (0.39, 0.00, 0.92), and the shear in the plane normal to the field. The hydrostatic coefficient, which is the polarisation that an equal pressure on all sides gives, is 3.0 pC/N in size. For a field along the polar axis, in whichever sense gives the larger result, the least of the three principal strain coefficients is −0.6 pC/N. That is no further from zero than its error of 0.8 pC/N, so its sign isn't settled.", "The remaining notes are on the crystal's structure and ground state.", "At its size, the gap in r²SCAN+rVV10 is typically 20 to 40% too narrow, by our tests, and can be under half the real one."]}, "run_times": {"this_property": ["r²SCAN+rVV10 finite-difference Γ-point phonons with their ground state (14 atoms, 96 k-points): 2.7 min on 16 vCPUs (AMD EPYC).", "r²SCAN DFPT permittivity and Born charges with their ground state (14 atoms, 96 k-points, 96-point k-mesh for the density and further k-points of its own for the field's response): 64 s on 16 vCPUs (AMD EPYC).", "r²SCAN+rVV10 single point with Berry-phase polarisation, 7 runs (14 atoms, 8×8×8 k-mesh): 2.2 to 2.7 min each on 16 vCPUs (AMD EPYC), summing to 17 min.", "Together these used 5.5 vCPU-hours."]}}